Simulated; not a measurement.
{"formula": "CuSiO3", "space_group": "R-3", "property": "band gap", "method": {"name": "HSE06, without phonons or spin–orbit coupling", "program": "dft", "known_error": "In our tests on nine magnetic oxides of copper, HSE06's gap was always wider than the measured one, by 1.4 eV on average."}, "notes": ["Whether the gap is direct is judged in the zone of the magnetic cell, which is twice as large as the crystal's primitive cell and folds its bands.", "Excitations within a partly filled d shell can absorb light far below this gap.", "The remaining notes are on the crystal's structure and ground state.", "r²SCAN can choose the wrong magnetic order, or give one to a crystal that really has none."], "values": {"band_gap_eV": 4.31, "gap_type": "direct", "least_direct_gap_eV": 4.31, "sizes_of_the_largest_moments_within_atomic_spheres_μB": {"Cu": 0.75}}, "measured": ["Measured: band gap 3.52 eV (dehydrated dioptase, powder, 300 K, UV-VIS reflectance)."], "structure": {"cell": {"a": 14.459, "c": 7.736}, "sites": [["Cu", "18f", 0.0101, 0.4089, 0.4448], ["Si", "18f", 0.0423, 0.825, 0.5373], ["O", "18f", 0.0166, 0.7173, 0.4304], ["O", "18f", 0.0574, 0.5544, 0.3751], ["O", "18f", 0.0707, 0.1817, 0.4154]], "relaxed_in": "r²SCAN", "starting_structure": "a measured one from the Crystallography Open Database"}, "ground_state": {"method": "r²SCAN", "program": "dft", "energy_above_hull_meV_per_atom": 50, "band_gap_eV": 1.84, "magnetic_order": "antiferromagnetic"}, "run_times": {"this_property": ["HSE06 single point with band energies (60 atoms, 2×2×2 k-mesh, bands at 2 k-points, spin-polarised): 6.8 min on 32 vCPUs (AMD EPYC)."]}}